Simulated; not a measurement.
{"formula": "RaFe2F7", "space_group": "P-1", "property": "refractive index and optical absorption", "method": {"name": "r²SCAN+U by independent particles, moved to HSE06's gap, without excitons, local fields, phonons or spin–orbit coupling", "program": "dft", "known_error": "We have no test on magnets, and in our tests on 54 other crystals with direct gaps over 1.2 eV, it missed the refractive index measured below the gap by 3% on average."}, "notes": ["In a magnet one shift for all transitions is crude, and those within an ion's own shell, which colour many such crystals, are missing.", "HSE06 can hold up moments and open a false gap in a compound that is really a metal, as many with one d electron or a mixed valence are.", "The onsets share the error of HSE06's gap. In our tests on 44 magnetic insulators of 3d metals, HSE06 missed the measured gap, mostly an edge of absorption, by 0.7 eV on average, and was usually too wide.", "Coordinates of k are in the reciprocal axes of the conventional cell.", "The remaining notes are on the crystal's structure and ground state.", "Nearly all the compounds of Ra from which the hull is built are copies of like elements' compounds, so a missing competing phase is likelier than usual.", "In our tests on five chlorides and bromides, the gap in r²SCAN with a U was up to 1.5 eV too narrow. We have tested no fluoride, whose gap may be several eV too narrow.", "r²SCAN+U can choose the wrong magnetic order, or give one to a crystal that really has none.", "With a U, an order of the d orbitals can distort a crystal far more than it really does."], "structure": {"cell": {"a": 5.73, "b": 7.446, "c": 7.501, "alpha": 85.24, "beta": 69.91, "gamma": 68.74}, "sites": [["Ra", "2i", 0.2434, 0.1946, 0.3254], ["Fe", "2i", 0.1196, 0.7935, 0.0793], ["Fe", "2i", 0.3921, 0.4168, 0.6998], ["F", "2i", 0.0032, 0.586, 0.1691], ["F", "2i", 0.0188, 0.9134, 0.3185], ["F", "2i", 0.2131, 0.0327, 0.9657], ["F", "2i", 0.2428, 0.6925, 0.8147], ["F", "2i", 0.2623, 0.5328, 0.4662], ["F", "2i", 0.4843, 0.6867, 0.0646], ["F", "2i", 0.4854, 0.1643, 0.5906]], "relaxed_in": "r²SCAN+U (U = 2.5 eV on Fe)", "starting_structure": "a guess, made by putting other elements into another crystal's structure, with its cell estimated from like compounds, by learned potentials and a fit to DFT's volumes"}, "values": {"refractive_index_at_long_wavelengths": 1.6, "electronic_permittivity": 2.56, "refractive_index_at_589_nm": 1.63, "refractive_index_at_589_nm_by_polarisation": {"at 44° from b": 1.61, "at 51° from a": 1.62, "at 40° from a": 1.64}, "birefringence_at_long_wavelengths": 0.021, "birefringence_at_589_nm": 0.026, "abbe_number": null, "onset_of_direct_absorption_at_1_per_μm_eV": 3.35, "onset_above_band_gap_eV": 2.19, "onset_of_direct_absorption_at_10_per_μm_eV": 3.52, "direct_absorption_at_589_nm_per_μm": 0, "efficiency_of_an_ideal_solar_cell_0.5_μm_thick_by_direct_absorption_percent": 0.5}, "ground_state": {"method": "r²SCAN+U", "program": "dft", "energy_above_hull_meV_per_atom": 4, "magnetic_order": "ferrimagnetic"}, "notes_on_the_results": {"notes": ["Every transition is moved up by 0.99 eV, which makes the least direct gap 3.33 eV, as in HSE06. The band gap in HSE06 is 1.16 eV, and without a phonon or the flip of a spin nothing is absorbed between the two.", "The transition across r²SCAN+U's least direct gap, at the zone-boundary point k = (0.5, 0, 0.5), is forbidden or nearly so: its Kane energy 2|p|²/m is under 0.01 eV. No transition at that point up to 3.0 eV higher has a mean Kane energy of 1 eV.", "The polarisations' onsets lie close together: their spread, from where one reaches 1 per μm to where all do, is 0.03 eV.", "Up to 10 eV, the mean ε₂, smoothed by 0.1 eV, has peaks of 0.73 at 3.6 eV, 0.44 at 4.7 eV, 0.73 at 6.0 eV and 1.1 at 9.2 eV.", "The mean index rises by 0.0239 from 656 to 486 nm, for an Abbe number of 26.2, which doesn't count, since with the flip of a spin the crystal could absorb some of that light across its band gap.", "Sunlight (AM1.5G) offers 42.1 mA/cm² above the band gap of 1.16 eV, of which a film 500 nm thick on a mirror, with no reflection at its front, absorbs 0.7 by direct transitions. With only the radiative loss of a perfect absorber with that gap, a film's efficiency would be 0.5%.", "The remaining notes are on the crystal's structure and ground state.", "The crystal's relaxation began in space group C2/c with 20 atoms in the primitive cell, and didn't keep that symmetry."]}, "run_times": {"this_property": ["HSE06 single point with band energies (20 atoms, 24 k-points, bands at 8 k-points, spin-polarised): 2.2 min on 32 vCPUs (Intel Xeon).", "r²SCAN+U single point with independent-particle optics, 2 runs (20 atoms, 144 k-points, spin-polarised): 3.3 min (1 k-point for the optics, 59 empty bands) and 17 min (91 empty bands, k·p interpolation between the k-points) on 16 vCPUs (Intel Xeon).", "Together these used 6.5 vCPU-hours."]}}